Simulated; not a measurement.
{"formula": "Sr3Hf2O7", "space_group": "Ccce", "property": "electronic permittivity and Born charges", "method": {"name": "HSE06 perturbation theory, with the ions held, on the structure from r²SCAN", "program": "dft", "known_error": "In our tests of HSE06 on 19 crystals without moments, the electronic permittivity was typically 2% from the measured one, and at worst 35% too low."}, "notes": ["Those differ slightly, which adds to the error of any difference between the runs, and can by itself fail a check.", "The indices and the reflectance, at normal incidence, hold well below the gap and above the vibrations, and the polarisability is by Clausius and Mossotti's relation. A single permittivity is a mean over directions, and the single index and the reflectance follow from the mean electronic permittivity. The principal indices are listed lowest first, and the birefringence is their spread.", "Tensors have x along a and y in the plane of a and b, and a Born tensor is that of the atom at its site's listed position, with a row for each direction of the field. An element's sites are numbered in the structure's order.", "The values leave out spin–orbit coupling.", "The remaining notes are on the crystal's structure and ground state.", "The gap in r²SCAN is typically 20 to 30% too narrow, by our tests."], "caution": "Some of these results are doubtful; see the notes after them.", "structure": {"origin_choice": 2, "cell": {"a": 5.729, "b": 21.286, "c": 5.728}, "sites": [["Sr", "4a", 0, 0.25, 0.25], ["Sr", "8f", 0, 0.0615, 0.25], ["Hf", "8f", 0, 0.6516, 0.25], ["O", "4b", 0, 0.25, 0.75], ["O", "8f", 0, 0.5537, 0.25], ["O", "16i", 0.1992, 0.1532, 0.0507]], "relaxed_in": "r²SCAN", "starting_structure": "a calculated one from the Materials Project"}, "values": {"electronic_permittivity": 3.71, "refractive_index": 1.93, "principal_refractive_indices": [1.92, 1.92, 1.936], "birefringence": 0.016, "reflectance_below_the_gap": 0.1, "electronic_polarisability_Å3_per_formula_unit": 19.8, "electronic_permittivity_tensor": [[3.69, 0, 0], [0, 3.75, 0], [0, 0, 3.69]], "born_charges_e": [{"site": "Sr1", "mean": 2.48, "tensor": [[2.45, 0, 0], [0, 2.54, 0], [0, 0, 2.45]]}, {"site": "Sr2", "mean": 2.49, "tensor": [[2.32, 0, -0.08], [0, 2.84, 0], [-0.08, 0, 2.32]]}, {"site": "Hf", "mean": 5.33, "tensor": [[5.45, 0, -0.28], [0, 5.11, 0], [0.28, 0, 5.45]]}, {"site": "O1", "mean": -2.61, "tensor": [[-1.84, 0, 0], [0, -4.14, 0], [0, 0, -1.84]]}, {"site": "O2", "mean": -2.46, "tensor": [[-1.93, 0, 0.02], [0, -3.54, 0], [0, 0, -1.93]]}, {"site": "O3", "mean": -2.65, "tensor": [[-3.07, -0.01, -1.2], [-0.02, -1.8, 0.02], [-1.2, 0.01, -3.07]]}]}, "ground_state": {"method": "r²SCAN", "program": "dft", "energy_above_hull_meV_per_atom": 11, "magnetic_order": "none"}, "notes_on_the_results": {"notes": ["The field's k-mesh was a little too coarse. So HSE06's response is corrected by two thirds of the change that r²SCAN shows from that mesh to a converged one, since HSE06's electronic permittivity changed by about that share in our tests. Uncorrected, the mean electronic permittivity is 3.70.", "The structure's stability wasn't tested in HSE06. In r²SCAN a vibration at Γ is imaginary, at 77i cm⁻¹."]}, "run_times": {"this_property": ["HSE06 single point (24 atoms, 15 k-points): 19 s on 16 vCPUs (AMD EPYC).", "HSE06 DFPT permittivity and Born charges with their ground state (24 atoms, 15 k-points): 13 min on 16 vCPUs (AMD EPYC).", "r²SCAN DFPT permittivity and Born charges with their ground state (24 atoms, 15 k-points): 65 s on 16 vCPUs (AMD EPYC).", "r²SCAN DFPT permittivity and Born charges with their ground state (24 atoms, 32 k-points, further k-points of its own for the field's response): 34 s on 16 vCPUs (AMD EPYC).", "Together these used 4.1 vCPU-hours."]}}